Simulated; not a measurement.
{"formula": "Mg3N2", "space_group": "Ia-3", "property": "band gap's change with temperature", "method": {"name": "the non-adiabatic theory of Allen, Heine and Cardona, with r²SCAN's electrons and harmonic phonons from displaced atoms in a supercell, and a learned potential's thermal expansion", "program": "VASP 6.6.1, with our DFT code for the Born charges, the electronic permittivity and the expansion's effect on the gap; UPET 0.3.1 for the learned potentials; phonopy 4.13.0 to test the phonons; and our own scripts for the force constants, the longest polar waves, Fröhlich's estimate and the expansion", "known_error": "In our tests on tetrahedral group IV, III–V and II–VI semiconductors, 12 slopes near 300 K were typically 12% off measurement, mostly too gentle, and 15 zero-point shifts 40% off (most against the values in Miglio et al., arXiv:2011.12765), mostly too large in size, but other crystals may err far more: in LiH the method missed nearly all of the gap's measured fall from 0 to 300 K."}, "notes": ["Each shift, and each change of the cell, is from the static crystal, whose atoms are at rest. A band edge's shift is positive upward in energy. The edges' wave vectors are the ground state's, and a real or warm crystal may order its valleys otherwise. Excitons, spin–orbit coupling and the phonons' anharmonicity are left out.", "The thermal expansion is by the quasi-harmonic approximation to first order, in the learned potential PET-OMAD, on a structure that the potential relaxed and DFT didn't. Its strains are put on the cell that is given, and DFT gives their effect on the gap.", "Such potentials' expansions are typically 10 to 20% off measurement, and sometimes far more.", "The phonons were calculated in one supercell, of 80 atoms and with one wave vector for its electrons, and interpolated to a mesh of 10×10×10, with a correction for longer polar waves.", "A broadening of the levels by 20 meV leaves the polar phonons' part of the slope unsure by about 20%, and usually too steep.", "Fröhlich's binding, αħω, is what the field of the polar phonons alone would give a carrier at its band edge, and is only for comparison. Its mass is the square of the mean of √m over directions and over the edge's bands, a polar phonon's energy from the edge.", "A band edge's k is in the reciprocal vectors of the cell that is given.", "The gap at 300 K is the ground state's gap plus the shift, so it has that gap's error.", "The remaining notes are on the crystal's structure and ground state.", "The gap in r²SCAN is typically 20 to 30% too narrow, by our tests."], "structure": {"cell": {"a": 9.932}, "sites": [["Mg", "48e", 0.0978, 0.139, 0.6323], ["N", "8a", 0, 0, 0], ["N", "24d", 0.2808, 0, 0.25]], "relaxed_in": "r²SCAN", "starting_structure": "a calculated one from the Materials Project"}, "values": {"slope_at_300_K_meV_per_K": -0.49, "zero_point_shift_meV": -335, "shift_at_300_K_meV": -405, "change_from_0_to_300_K_meV": -70, "band_gap_at_300_K_in_r²SCAN_eV": 1.81, "by_vibrations_at_a_fixed_lattice": {"slope_at_300_K_meV_per_K": -0.35, "zero_point_shift_meV": -282, "shift_at_300_K_meV": -332}, "by_thermal_expansion": {"slope_at_300_K_meV_per_K": -0.14, "zero_point_shift_meV": -52, "shift_at_300_K_meV": -72}, "valence_edge_at_a_fixed_lattice": {"at": "a point near k = (0.27, 0.27, 0)", "slope_at_300_K_meV_per_K": 0.2, "zero_point_shift_meV": 194, "shift_at_300_K_meV": 223}, "conduction_edge_at_a_fixed_lattice": {"at": "Γ", "slope_at_300_K_meV_per_K": -0.15, "zero_point_shift_meV": -89, "shift_at_300_K_meV": -110}, "frohlich_coupling": {"hole": 4.4, "electron": 0.62}, "frohlich_binding_meV": {"hole": 351, "electron": 50}, "frohlich_mass_m_e": {"hole": 11, "electron": 0.22}, "mean_electronic_permittivity": 4.9, "mean_static_permittivity": 9.7, "mean_polar_phonon_meV": 81, "mean_phonon_meV": 49, "rms_displacement_along_one_axis_pm": {"N": {"0 K": 5.3, "300 K": 6.6}, "Mg": {"0 K": 4.9, "300 K": 6.8}}, "volume_change_in_a_learned_potential_percent": {"0 K": 1.06, "300 K": 1.46}}, "measured": ["Measured: band gap 2.8 eV.", "Measured: band gap 2.8 eV (anti-bixbyite)."], "ground_state": {"method": "r²SCAN", "program": "our DFT code", "energy_above_hull_meV_per_atom": 0, "band_gap_eV": 2.22, "magnetic_order": "none"}, "notes_on_the_results": {"notes": ["A second learned potential, PET-MAD, gives its own expansion, likewise of a structure that it relaxed, which moves the gap by −56 meV at 0 K and −75 meV at 300 K, with a slope of −0.134 meV/K.", "Halving that mesh moves the shifts at 0 and 300 K by 13 and 11 meV, and the slope by 0.03 meV/K.", "In VASP's runs for the vibrations, the gap between the wave vectors of the ground state's edges is 2.22 eV before any shift."]}, "run_times": {"this_property": ["Our DFT code, r²SCAN single point (40 atoms, 32 k-points): 12 s on 4 vCPUs (AMD EPYC).", "Our DFT code, r²SCAN single point, 7 runs (40 atoms, 5×5×5 k-mesh): 6 to 9 s each on 16 vCPUs (AMD EPYC), summing to 55 s.", "Our DFT code, r²SCAN DFPT permittivity and Born charges with their ground state (40 atoms, 32 k-points, further k-points of its own for the field's response): 37 s on 16 vCPUs (AMD EPYC).", "The learned potential PET-OMAD, relaxation, and quasi-harmonic phonons in supercells (40-atom unit cell): 2.3 min on 16 vCPUs (AMD EPYC).", "Our DFT code, r²SCAN single point with band energies, 7 runs (40 atoms, 3×3×3 k-mesh, bands at 9 k-points): 5 to 8 s each on 16 vCPUs (AMD EPYC), summing to 50 s.", "The learned potential PET-MAD, relaxation, and quasi-harmonic phonons in supercells (40-atom unit cell): 3.1 min on 16 vCPUs (AMD EPYC).", "Our DFT code, r²SCAN single point with band energies (40 atoms, 3×3×3 k-mesh, bands at 1 k-point): 9 s on 4 vCPUs (AMD EPYC)."]}}